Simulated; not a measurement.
{"subject": "A step of wet etching: the Sn–O bond of Sn(CH₃)(OH)₂–OSn(OH)₂CH₃, attacked in water by F⁻, with 3 further water molecules", "context": "The cluster is a free molecule that stands for one site of a tin-oxo resist, with no lattice to hold it. A metal starts with at most four neighbours here, fewer than it has in many solids, and so may react far more easily than its film. Its levels include its uptake of water, which is taken to be fast, so they aren't like for like with a nonmetal's. It can take up only the case's own few waters, which it shares with any second metal, so it may still have too few. The etchant is met in ammonium fluoride and buffered HF. Clusters and etchants are crossed systematically, so this needn't be a workable etch, and one step's rate isn't a film's etch rate.", "cluster_smiles": "[CH3][Sn]([OH])([OH])[O:2][Sn:1]([CH3])([OH])[OH]", "etchant_smiles": "[F-:3]", "numbered_atoms": "1 is the centre, 2 leaves it, and 3 or an atom like it attacks. Protons on N, O, S and halogens are free to move, so the names are of the starting forms.", "total_charge": -1, "method": {"search": "A learned potential (OrbMol-v2), with a correction for the solvent that we fitted to DFT, searched at random for the complexes, intermediates and saddles, with protons passing directly or by way of the other molecules. It kept only paths on which the named etchant breaks the named bond, though a water may bind the centre too, and which leave the cluster's other bonds whole. So an attack by another of the molecules, on another bond or on a capping group may be faster. It also left out structures with a further bridge to a metal, which can be much lower. Most of that search ran on a quicker network that we taught to copy the potential, which then refined the lowest. A second search tried more of the waters on each metal, and other ways of sharing them and their protons, at the minima and saddles of the likelier paths, and a third did so again at those that then seemed to decide the barrier. DFT converged those that seemed clearly lower, and ωB97M-V chose among them. B3LYP-D4 binds each of a metal's ligands about 10 kJ/mol more weakly than ωB97M-V. That, and its liking for H₃O⁺, were then allowed for in choosing those forms, the paths and the side wells. All structures are closed shells, so no path by way of radicals, or of the solid's own electrons and holes, was searched.", "structures_and_vibrations": "B3LYP-D4 in PySCF, in a C-PCM continuum of water with SMD's radii (but at least 2 Å for metals), then converged the lowest candidates, followed each saddle downhill to both its ends by relaxations in short steps, and gave the vibrations, by differences of its forces. Its basis is def2-SVP on H to F, and def2-TZVP on heavier atoms without the main groups' f functions, with diffuse functions on N, chalcogens and halogens. Every structure, vibration and energy here is from DFT or beyond. ", "energies": "Final energies are single points by PySCF, in the def2-TZVPD basis with density fitting, in SMD's continuum of water at 25 °C, with SMD18's radii for Br and I and at least 2 Å for each metal. Elements past Kr have def2's scalar-relativistic core potentials, and there is no other relativity, no spin–orbit coupling and no counterpoise correction. The second continuum is C-PCM, with 1.2 times the van der Waals radii (1.32 Å for H, and at least 2.4 Å for metals) and no surface tensions. The values in a vacuum are on the same structures. There most ions with two or more negative charges don't bind their last electrons, which only the basis holds in. CCSD(T) is a composite estimate of its basis limit in a vacuum, with ωB97M-V's solvation energy added: Hartree–Fock in quadruple zeta, MP2's correlation extrapolated from triple and quadruple zeta (both by PySCF), and Psi4's DLPNO-CCSD(T) less its local MP2 in triple zeta, with its normal cut-offs, but for a tight one on pairs and looser ones on triples. The bases are jun-cc-pV(n+d)Z for H, B to F and Al to Cl, cc-pwCVnZ for the d block, and aug-cc-pwCVnZ less its highest diffuse shell for the heavier p block, with core potentials from Cu on. The d block's outer cores and the heavier p block's d shells are correlated, and other cores are frozen. On 14 small reactions of ours, the local approximation was 0.014 eV (0.6% of their mean size) from canonical CCSD(T) on average, and at most 0.04 eV (3%), and bound every complex a little too weakly.", "charges_and_bond_orders": "Charges, Wiberg's bond orders (both in intrinsic atomic orbitals) and frontier levels are ωB97M-V's in SMD. Atoms are numbered by their lines in that point's own structure, and angles are in degrees.", "free_energies": "A free energy adds to each method's energy the zero-point and thermal terms of a rigid rotor and harmonic oscillator, with Grimme's free-rotor entropy for soft modes, at 1 mol/L. Each state is the lowest arrangement that was found for it, with no symmetry number or entropy of conformers, so values are for one bond. Changes of conformer and of hydrogen bonds, the moves of protons away from an intermediate's centre or within the reactants' and products' complexes, and a metal's uptake of water are all taken to be fast.", "barriers_and_rates": "The barrier is the largest rise in free energy along the path, from the separate reactants, their complex, or any intermediate that is reached before that rise's top. B3LYP-D4, with estimated thermal terms, judges which minima off the path are so reached. But where such a minimum seemed deep enough to raise the barrier, and its way in lay within about 30 kJ/mol of that top, ωB97M-V at 25 °C settles it for all methods. Every method's barrier is along the path that is lowest by ωB97M-V, which needn't be its own lowest. Rates are Eyring's, with no tunnelling or recrossing. The continuum is that of pure water at 25 °C at every temperature, which is a rough stand-in for a hot or concentrated bath, and its own entropy is counted in the energy. Bringing molecules together costs a gas's entropy here, so a barrier from the separate reactants probably grows too fast with temperature, by roughly 15 kJ/mol in 100 K, and these rates give no reliable activation energy."}, "known_errors": "These calculations missed their check against measurements, in every method. On 31 measured rates of molecules in water, ωB97M-V's barriers are 13 kJ/mol (17%) off on average, which is over a hundredfold in rate. It orders 49 of 53 clearly different pairs of molecules' rates rightly, but its differences are about as far off as the measured ones are large. Against 19 etch rates of Si, Ge and their compounds, each taken as one site's barrier, it's 27 kJ/mol (30%) off, and orders only 16 of 21 clear pairs rightly, so it doesn't predict selectivities. Its 22 activation energies are 30 kJ/mol (51%) too low on average. No molecule tested an oxidation, fluoride's attack on Si, or any bond of Si or Ge but Si–O, and nothing tested HfO₂, ZrO₂, a low-k film or any III–V compound but AlN. For metals, ωB97M-V's barriers are 15 kJ/mol (29%) too low on average for eight exchanges on dissolved Al and Ga. Against nine etch rates of metals' oxides they are 44 (54%) too low, and order only 8 of 14 clear pairs rightly. In our own tests, three new searches in place of the one, with an earlier and less thorough way of following them up, moved 102 barriers by 4 kJ/mol (6%) on average, 13 of them by over 10, and by at most 26. Converging and vibrating the structures again in a triple-zeta basis on every atom moved 21 smaller cases' barriers by 1.2 kJ/mol (1.4%) on average, and by at most 4. The forces leave out the grid's response. Adding it, on a finer grid, moved 34 structures' free energies by 0.3 kJ/mol on average (0.4% of a typical barrier), and by at most 3.", "separate_reactants": {"about": "The zero of every level is the cluster alone at 1 mol/L, and the etchant together with its waters at 1 mol/L, each in the continuum. Its metal has taken up no more water there, so the other levels include any that it then binds.", "cluster": {"centre": "Sn6", "centre's_charge": 1.85, "centre's_neighbours": [{"atoms": "Sn6–O5", "group": "O(Sn), which leaves", "length_ang": 2.002, "bond_order": 0.67, "charge": -1.05, "hydrogen_bonds_accepted": 0}, {"atoms": "Sn6–C7", "group": "CH₃", "length_ang": 2.119, "bond_order": 0.88, "charge": -0.85, "angle_from_the_leaving_atom": 118}, {"atoms": "Sn6–O8", "group": "OH", "length_ang": 2.014, "bond_order": 0.66, "charge": -0.97, "hydrogen_bonds_accepted": 0, "angle_from_the_leaving_atom": 102}, {"atoms": "Sn6–O9", "group": "OH", "length_ang": 2.014, "bond_order": 0.66, "charge": -0.97, "hydrogen_bonds_accepted": 0, "angle_from_the_leaving_atom": 102}], "highest_filled_eV": -10.614, "lowest_empty_eV": 0.125}, "etchant_with_its_waters": {"molecules": "F⁻ + 3 H₂O", "highest_filled_eV": -11.043, "imaginary_modes_counted_as_real_per_cm": ["44i"]}}, "mechanism": "binding first: the metal takes a new group, beside its waters or in place of one, and the bond breaks afterwards", "lowest_path_found": [{"point": "the reactants' complex", "molecules": "Sn₂C₂H₁₆O₈ + F⁻", "free_energy_at_25_C_kJ_per_mol": {"ωB97M-V": -4.6, "PBE0-D3(BJ)": 7.1, "r²SCAN-D4": -17.4, "LC-ωPBE-D3(BJ)": 1.1, "ωB97M-V in C-PCM": -27.9}, "energy_without_thermal_terms_by_ωB97M-V_kJ_per_mol": -82.1, "centre": "Sn6", "centre's_charge": 1.86, "centre's_neighbours": [{"atoms": "Sn6–O5", "group": "OH(Sn), which leaves", "length_ang": 2.187, "bond_order": 0.38, "charge": -0.88, "hydrogen_bonds_accepted": 0}, {"atoms": "Sn6–C7", "group": "CH₃", "length_ang": 2.134, "bond_order": 0.82, "charge": -0.88, "angle_from_the_leaving_atom": 94}, {"atoms": "Sn6–O8", "group": "OH", "length_ang": 2.045, "bond_order": 0.57, "charge": -0.9, "hydrogen_bonds_accepted": 1, "angle_from_the_leaving_atom": 83}, {"atoms": "Sn6–O9", "group": "OH", "length_ang": 2.038, "bond_order": 0.58, "charge": -0.9, "hydrogen_bonds_accepted": 1, "angle_from_the_leaving_atom": 81}, {"atoms": "Sn6–O12", "group": "OH", "length_ang": 2.079, "bond_order": 0.55, "charge": -0.99, "hydrogen_bonds_accepted": 0, "angle_from_the_leaving_atom": 162}]}, {"point": "saddle 1", "what": "Between the two ends of its descents, Sn6–F10 forms.", "unstable_mode_per_cm": "68i", "that_mode_mostly_changes": ["Sn6–F10"], "free_energy_at_25_C_kJ_per_mol": {"ωB97M-V": 17.2, "PBE0-D3(BJ)": 25.5, "r²SCAN-D4": 10.1, "LC-ωPBE-D3(BJ)": 24.8, "ωB97M-V in C-PCM": 5.6}, "energy_without_thermal_terms_by_ωB97M-V_kJ_per_mol": -67.5, "centre": "Sn6", "centre's_charge": 1.85, "centre's_neighbours": [{"atoms": "Sn6–O5", "group": "OH(Sn), which leaves", "length_ang": 2.051, "bond_order": 0.55, "charge": -0.87, "hydrogen_bonds_accepted": 0}, {"atoms": "Sn6–C7", "group": "CH₃", "length_ang": 2.118, "bond_order": 0.88, "charge": -0.84, "angle_from_the_leaving_atom": 121}, {"atoms": "Sn6–O8", "group": "OH", "length_ang": 2.005, "bond_order": 0.68, "charge": -0.97, "hydrogen_bonds_accepted": 0, "angle_from_the_leaving_atom": 96}, {"atoms": "Sn6–O9", "group": "OH", "length_ang": 2.009, "bond_order": 0.65, "charge": -0.93, "hydrogen_bonds_accepted": 1, "angle_from_the_leaving_atom": 101}, {"atoms": "Sn6–F10", "group": "F", "length_ang": 2.895, "bond_order": 0.07, "charge": -0.73, "hydrogen_bonds_accepted": 3, "angle_from_the_leaving_atom": 60}]}, {"point": "intermediate 1", "what": "an intermediate with the bond whole, and a new group other than water on the metal", "molecules": "Sn₂C₂H₁₂O₆F⁻ + 2 H₂O", "free_energy_at_25_C_kJ_per_mol": {"ωB97M-V": -32.0, "PBE0-D3(BJ)": -20.7, "r²SCAN-D4": -40.4, "LC-ωPBE-D3(BJ)": -24.2, "ωB97M-V in C-PCM": -54.2}, "energy_without_thermal_terms_by_ωB97M-V_kJ_per_mol": -118.8, "centre": "Sn6", "centre's_charge": 1.88, "centre's_neighbours": [{"atoms": "Sn6–O5", "group": "OH(Sn), which leaves", "length_ang": 2.18, "bond_order": 0.38, "charge": -0.89, "hydrogen_bonds_accepted": 0}, {"atoms": "Sn6–C7", "group": "CH₃", "length_ang": 2.13, "bond_order": 0.83, "charge": -0.87, "angle_from_the_leaving_atom": 95}, {"atoms": "Sn6–O8", "group": "OH", "length_ang": 2.033, "bond_order": 0.6, "charge": -0.92, "hydrogen_bonds_accepted": 1, "angle_from_the_leaving_atom": 84}, {"atoms": "Sn6–O9", "group": "OH", "length_ang": 2.014, "bond_order": 0.64, "charge": -0.93, "hydrogen_bonds_accepted": 1, "angle_from_the_leaving_atom": 87}, {"atoms": "Sn6–F10", "group": "F", "length_ang": 2.068, "bond_order": 0.42, "charge": -0.72, "hydrogen_bonds_accepted": 0, "angle_from_the_leaving_atom": 167}]}, {"point": "saddle 2", "what": "Between the two ends of its descents, Sn6–O5 breaks.", "unstable_mode_per_cm": "56i", "that_mode_mostly_changes": ["O5–Sn6"], "free_energy_at_25_C_kJ_per_mol": {"ωB97M-V": -3.9, "PBE0-D3(BJ)": 12.0, "r²SCAN-D4": -10.3, "LC-ωPBE-D3(BJ)": 4.5, "ωB97M-V in C-PCM": -15.6}, "energy_without_thermal_terms_by_ωB97M-V_kJ_per_mol": -80.8, "centre": "Sn6", "centre's_charge": 1.85, "centre's_neighbours": [{"atoms": "Sn6–O5", "group": "OH(Sn), which leaves", "length_ang": 2.703, "bond_order": 0.12, "charge": -0.87, "hydrogen_bonds_accepted": 1}, {"atoms": "Sn6–C7", "group": "CH₃", "length_ang": 2.138, "bond_order": 0.8, "charge": -0.87, "angle_from_the_leaving_atom": 81}, {"atoms": "Sn6–O9", "group": "OH", "length_ang": 2.039, "bond_order": 0.59, "charge": -0.95, "hydrogen_bonds_accepted": 0, "angle_from_the_leaving_atom": 70}, {"atoms": "Sn6–F10", "group": "F", "length_ang": 2.132, "bond_order": 0.35, "charge": -0.7, "hydrogen_bonds_accepted": 1, "angle_from_the_leaving_atom": 91}, {"atoms": "Sn6–O11", "group": "OH", "length_ang": 2.119, "bond_order": 0.46, "charge": -0.92, "hydrogen_bonds_accepted": 1, "angle_from_the_leaving_atom": 86}, {"atoms": "Sn6–O13", "group": "OH", "length_ang": 2.05, "bond_order": 0.59, "charge": -0.98, "hydrogen_bonds_accepted": 0, "angle_from_the_leaving_atom": 171}]}, {"point": "the products' complex", "molecules": "SnCH₈O₄ + SnCH₆O₃F⁻ + H₂O", "free_energy_at_25_C_kJ_per_mol": {"ωB97M-V": -15.7, "PBE0-D3(BJ)": -5.1, "r²SCAN-D4": -26.1, "LC-ωPBE-D3(BJ)": -8.7, "ωB97M-V in C-PCM": -30.2}, "energy_without_thermal_terms_by_ωB97M-V_kJ_per_mol": -96.5, "centre": "Sn6", "centre's_charge": 1.86, "centre's_neighbours": [{"atoms": "Sn6–O5", "group": "OH(Sn), which leaves", "length_ang": 3.816, "bond_order": 0, "charge": -0.92, "hydrogen_bonds_accepted": 1}, {"atoms": "Sn6–C7", "group": "CH₃", "length_ang": 2.131, "bond_order": 0.83, "charge": -0.88}, {"atoms": "Sn6–O8", "group": "OH", "length_ang": 2.01, "bond_order": 0.66, "charge": -0.97, "hydrogen_bonds_accepted": 0}, {"atoms": "Sn6–O9", "group": "OH", "length_ang": 2.039, "bond_order": 0.59, "charge": -0.92, "hydrogen_bonds_accepted": 1}, {"atoms": "Sn6–F10", "group": "F", "length_ang": 2.126, "bond_order": 0.35, "charge": -0.7, "hydrogen_bonds_accepted": 1}, {"atoms": "Sn6–O11", "group": "OH", "length_ang": 2.113, "bond_order": 0.47, "charge": -0.92, "hydrogen_bonds_accepted": 1}]}], "barrier": {"at_25_C_kJ_per_mol": {"ωB97M-V": 28.1, "PBE0-D3(BJ)": 32.7, "r²SCAN-D4": 30.1, "LC-ωPBE-D3(BJ)": 28.7, "ωB97M-V in C-PCM": 38.6}, "range_over_the_methods_kJ_per_mol": 10.5, "that_range_as_percent_of_ωB97M-V's_barrier": 37, "by_ωB97M-V_it_runs": "from intermediate 1 to saddle 2", "its_parts_by_ωB97M-V_kJ_per_mol": {"energy_in_a_vacuum": 54.8, "the_continuum": -16.9, "zero_point_energy": -8.5, "thermal_enthalpy": 1.4, "minus_T_times_entropy": -2.8}, "the_same_rise_by_the_structures'_B3LYP-D4_kJ_per_mol": 35.8}, "rates": [{"celsius": 25, "barrier_by_ωB97M-V_kJ_per_mol": 28.1, "log10_of_the_rate_per_second_with_1_mol_per_L_of_etchant": {"ωB97M-V": 7.9, "PBE0-D3(BJ)": 7.1, "r²SCAN-D4": 7.5, "LC-ωPBE-D3(BJ)": 7.8, "ωB97M-V in C-PCM": 6.0}}, {"celsius": 80, "barrier_by_ωB97M-V_kJ_per_mol": 30.1, "log10_of_the_rate_per_second_with_1_mol_per_L_of_etchant": {"ωB97M-V": 8.4, "PBE0-D3(BJ)": 7.2, "r²SCAN-D4": 8.5, "LC-ωPBE-D3(BJ)": 7.3, "ωB97M-V in C-PCM": 7.3}}], "ways_into_side_wells": [{"from": "intermediate 1", "to": "an intermediate with the bond whole, and a new group other than water on the metal", "point": "saddle 3", "what": "Between the two ends of its descents, H24 moves from O5 to O11 and H27 moves from O11 to O3.", "unstable_mode_per_cm": "456i", "that_mode_mostly_changes": ["O11–H24", "O11–H27", "O5–H24", "O3–H27"], "free_energy_at_25_C_kJ_per_mol": {"ωB97M-V": 16.6, "PBE0-D3(BJ)": 18.9, "r²SCAN-D4": -1.6, "LC-ωPBE-D3(BJ)": 16.2, "ωB97M-V in C-PCM": 4.6}, "energy_without_thermal_terms_by_ωB97M-V_kJ_per_mol": -45.7, "centre": "Sn6", "centre's_charge": 1.88, "centre's_neighbours": [{"atoms": "Sn6–O5", "group": "OH(Sn), which leaves", "length_ang": 2.196, "bond_order": 0.35, "charge": -0.9, "hydrogen_bonds_accepted": 1}, {"atoms": "Sn6–C7", "group": "CH₃", "length_ang": 2.132, "bond_order": 0.81, "charge": -0.88, "angle_from_the_leaving_atom": 93}, {"atoms": "Sn6–O9", "group": "OH", "length_ang": 2.022, "bond_order": 0.63, "charge": -0.96, "hydrogen_bonds_accepted": 0, "angle_from_the_leaving_atom": 84}, {"atoms": "Sn6–F10", "group": "F", "length_ang": 2.076, "bond_order": 0.41, "charge": -0.72, "hydrogen_bonds_accepted": 0, "angle_from_the_leaving_atom": 169}, {"atoms": "Sn6–O12", "group": "OH", "length_ang": 2.006, "bond_order": 0.67, "charge": -0.97, "hydrogen_bonds_accepted": 0, "angle_from_the_leaving_atom": 90}], "other_changing_bonds": [{"atoms": "O3–H27", "length_ang": 1.096, "bond_order": 0.55}, {"atoms": "O5–H24", "length_ang": 1.111, "bond_order": 0.53}, {"atoms": "O11–H24", "length_ang": 1.349, "bond_order": 0.32}, {"atoms": "O11–H27", "length_ang": 1.373, "bond_order": 0.3}], "other_imaginary_modes_counted_as_real_per_cm": ["43i"]}], "net_reaction": {"about": "That bond's reaction with the neutral reagent, between separate molecules in the continuum with no explicit water, each at 1 mol/L but for water, which is pure. Against eight measured equilibria, ωB97M-V's net reactions are 28 kJ/mol (109%) too favourable for the four in which HF replaces a borate's OH, and 6 (47%) off on average for the rest. Against the NBS tables (Wagman et al., J. Phys. Chem. Ref. Data 11, Suppl. 2, 1982), ωB97M-V in SMD hydrates a lone HF 14 kJ/mol (43%) too weakly, and a water 4 kJ/mol (16%) too strongly, which by itself makes the side with HF too high.", "smiles": "F + [CH3][Sn]([OH])([OH])[O][Sn]([CH3])([OH])[OH] >> [CH3][Sn]([OH])([OH])[F] + [CH3][Sn]([OH])([OH])[OH]", "free_energy_at_25_C_kJ_per_mol": {"ωB97M-V": -47.1, "PBE0-D3(BJ)": -45.8, "r²SCAN-D4": -46.9, "LC-ωPBE-D3(BJ)": -49.8, "CCSD(T)": -39.0, "ωB97M-V in C-PCM": -39.1}, "energy_without_thermal_terms_by_ωB97M-V_kJ_per_mol": -20.6}, "other_saddles_or_held_points": {"about": "These are the structures' own B3LYP-D4 energies, with no thermal terms, above the reactants' complex. None is on the paths above.", "list": [{"between": ["the reactants' complex", "an intermediate with the bond whole, and a new group other than water on the metal"], "is_a_saddle": true, "energy_kJ_per_mol": 7.0, "changing_bonds_ang": ["Sn–F 3.02"]}]}, "starts_in_the_search": 10749, "series": ["Sn(OH)–OSn(OH)₂CH₃, with OH or CH₃ on the centre, in which what changes is the number of CH₃ groups on the centre", "Sn(CH₃)(OH)₂–OSn(OH)₂CH₃ with each etchant"], "structures_ang": {"the separate cluster": ["C 0.478 3.279 -1.339", "Sn 0.606 1.478 -0.224", "O 2.333 0.437 -0.178", "O 0.247 1.536 1.766", "O -0.559 -0.029 -0.794", "Sn -0.592 -1.748 0.231", "C -1.932 -3.265 -0.394", "O 1.352 -2.274 0.199", "O -0.909 -1.100 2.112", "H 0.717 3.039 -2.384", "H 1.204 3.986 -0.918", "H -0.548 3.657 -1.242", "H 3.039 0.895 0.306", "H -0.329 2.275 2.018", "H -1.854 -4.095 0.322", "H -2.945 -2.843 -0.394", "H -1.639 -3.589 -1.401", "H 1.882 -1.450 0.131", "H -0.551 -0.188 2.183"], "the reactants' complex": ["C -2.792 0.725 -1.764", "Sn -1.937 0.300 0.155", "O -2.730 -1.564 0.544", "O -0.611 2.132 0.109", "O -0.182 -0.687 -0.698", "Sn 1.985 -0.624 -0.405", "C 2.369 -2.162 -1.833", "O 1.480 -1.131 1.511", "O 1.663 1.323 -0.913", "F -0.148 2.404 2.569", "O -0.801 0.044 2.067", "O 3.886 -0.027 0.187", "O -3.226 1.401 1.335", "H -2.026 1.189 -2.401", "H -3.643 1.410 -1.641", "H -3.132 -0.216 -2.217", "H -2.466 -1.879 1.422", "H 0.277 1.901 -0.305", "H 1.541 -2.884 -1.813", "H 2.443 -1.696 -2.826", "H 3.318 -2.649 -1.572", "H 2.214 -0.948 2.119", "H 2.448 1.859 -0.720", "H -0.524 0.973 2.393", "H 0.066 -0.443 1.909", "H 4.443 -0.797 0.376", "H -0.456 -1.586 -0.938", "H -0.396 2.374 1.072", "H -3.063 1.258 2.279"], "saddle 1": ["C 2.325 2.478 -0.028", "Sn 2.064 0.459 0.587", "O 0.603 -0.094 1.905", "O 3.565 0.319 1.998", "O 0.366 0.266 -0.913", "Sn -0.845 -1.375 -1.123", "C -2.366 -1.447 -2.594", "O 0.631 -2.687 -1.473", "O -1.367 -1.705 0.789", "F -1.996 1.246 -0.693", "O -1.220 2.030 1.735", "O 2.693 -1.169 -0.449", "O -3.760 -0.175 0.704", "H 2.609 2.484 -1.089", "H 3.112 2.932 0.589", "H 1.369 3.000 0.112", "H 0.984 -0.254 2.783", "H 3.597 -0.559 2.409", "H -2.340 -2.445 -3.052", "H -3.326 -1.260 -2.098", "H -2.146 -0.668 -3.336", "H 1.459 -2.293 -1.103", "H -0.712 -1.210 1.340", "H -1.561 1.800 0.836", "H -3.079 -0.842 0.931", "H 3.475 -1.554 -0.022", "H -0.583 1.305 1.916", "H -0.325 0.971 -0.809", "H -3.226 0.447 0.150"], "intermediate 1": ["C 2.924 0.345 -1.854", "Sn 1.449 -0.532 -0.586", "O 2.246 -2.441 -0.274", "O -0.247 -1.370 -1.317", "O 0.316 1.365 -0.378", "Sn -1.715 1.587 0.382", "C -1.661 3.713 0.482", "O -2.221 0.599 -1.322", "O -1.185 0.346 1.877", "F -3.663 1.323 1.024", "O 0.746 -3.675 1.652", "O 1.448 -0.319 1.439", "O -1.605 -2.250 0.940", "H 3.290 -0.427 -2.544", "H 3.747 0.705 -1.220", "H 2.476 1.181 -2.407", "H 2.298 -2.941 -1.103", "H -0.943 -0.687 -1.467", "H -1.272 4.090 -0.474", "H -2.676 4.090 0.665", "H -0.989 3.999 1.303", "H -3.147 0.313 -1.287", "H -0.214 0.156 1.839", "H -0.114 -3.221 1.515", "H -1.163 -2.056 0.078", "H 1.673 -1.162 1.864", "H 1.319 -3.287 0.942", "H 0.450 1.928 -1.157", "H -1.569 -1.372 1.386"], "saddle 2": ["C -0.953 -2.033 1.934", "Sn -0.869 -1.877 -0.185", "O -0.585 -3.449 -1.418", "O 1.457 -2.145 0.046", "O -0.317 -0.183 -1.163", "Sn 1.084 1.714 0.158", "C -0.716 1.748 1.312", "O -2.857 -1.574 -0.608", "O 2.126 1.111 -1.487", "F 0.327 3.219 -1.148", "O 2.116 0.111 1.083", "O -1.648 1.870 -2.432", "O 2.349 3.142 0.908", "H -0.170 -1.391 2.357", "H -1.947 -1.710 2.268", "H -0.773 -3.083 2.204", "H -1.420 -3.668 -1.860", "H 1.791 -1.263 0.454", "H -0.748 2.699 1.863", "H -1.573 1.672 0.631", "H -0.704 0.902 2.009", "H 1.924 -2.244 -0.799", "H 1.948 1.737 -2.205", "H -1.012 2.514 -2.049", "H 1.860 0.041 2.015", "H -1.318 1.026 -2.048", "H 0.517 -0.288 -1.657", "H 3.102 2.718 1.347", "H -2.991 -1.314 -1.533"], "the products' complex": ["C -3.020 -2.829 0.930", "Sn -1.666 -1.617 -0.177", "O -2.402 -1.920 -2.079", "O 0.223 -2.208 -0.644", "O -1.854 0.378 -0.321", "Sn 1.786 1.433 0.119", "C 3.611 2.446 0.553", "O 1.754 0.014 -1.303", "O -0.003 1.996 0.918", "F 1.260 2.787 -1.435", "O 1.707 0.001 1.670", "O -1.029 1.784 -2.561", "O -0.532 -1.226 1.823", "H -3.421 -2.233 1.761", "H -3.828 -3.155 0.263", "H -2.468 -3.695 1.320", "H -1.953 -1.354 -2.725", "H 0.210 -2.663 -1.501", "H 4.138 2.640 -0.391", "H 3.370 3.395 1.052", "H 4.220 1.814 1.212", "H -1.362 1.233 -1.813", "H -0.295 2.813 0.485", "H -1.223 0.877 0.255", "H 2.423 -0.647 1.589", "H 0.371 -0.735 1.757", "H -0.198 2.172 -2.211", "H -1.063 -0.723 2.460", "H 1.244 -0.778 -1.006"], "saddle 3": ["C 0.726 -2.884 -0.223", "Sn 1.372 -0.867 -0.411", "O 1.825 -0.742 1.851", "O 1.070 -0.605 -2.444", "O 0.102 0.692 -0.001", "Sn -2.027 0.754 -0.534", "C -2.570 -0.647 0.978", "O 1.396 2.803 -1.276", "O -1.821 2.735 -0.185", "F -3.944 1.159 -1.220", "O 0.515 1.270 2.346", "O -1.570 0.249 -2.421", "O 3.241 -0.138 -0.576", "H -0.102 -2.907 0.497", "H 1.568 -3.488 0.142", "H 0.394 -3.232 -1.210", "H 1.496 -1.517 2.333", "H 1.523 0.188 -2.769", "H -2.002 -1.570 0.797", "H -3.650 -0.839 0.939", "H -2.285 -0.218 1.948", "H 0.891 2.086 -0.826", "H -0.277 1.066 2.865", "H 0.218 1.016 1.054", "H -2.666 3.176 -0.367", "H -0.631 -0.053 -2.491", "H 1.258 0.123 2.214", "H 2.301 2.459 -1.312", "H 3.649 -0.067 0.301"]}, "run_times": ["search by a learned potential (OrbMol-v2) plus a model of solvation (29 atoms): 652 s on 32 vCPUs (AMD EPYC).", "convergence of saddles, with the descents to their ends, by B3LYP-D4 in C-PCM water, in PySCF, 7 runs (29 atoms): 598 to 1,182 s each on 16 vCPUs (AMD EPYC, Intel Xeon).", "relaxation of the lowest candidates by B3LYP-D4 in C-PCM water, in PySCF, 6 runs (29 atoms): 238 to 610 s each on 16 vCPUs (AMD EPYC, Intel Xeon).", "search by a learned potential (OrbMol-v2) plus a model of solvation, 6 runs (10 to 29 atoms): 76 to 1,867 s each on 16 vCPUs (AMD EPYC, Intel Xeon).", "vibrations by B3LYP-D4 in C-PCM water, in PySCF, 9 runs (29 atoms): 665 to 1,051 s each on 32 vCPUs (AMD EPYC).", "def2-TZVPD single points in PySCF, in four functionals in SMD water, and in ωB97M-V also in C-PCM and a vacuum, 12 runs (29 atoms): 613 to 1,354 s each on 8 vCPUs (AMD EPYC, Intel Xeon).", "relaxation of the lowest candidates by B3LYP-D4 in C-PCM water, in PySCF (19 atoms): 281 s on 8 vCPUs (AMD EPYC).", "vibrations by B3LYP-D4 in C-PCM water, in PySCF (19 atoms): 412 s on 16 vCPUs (Intel Xeon).", "relaxation of the lowest candidates by B3LYP-D4 in C-PCM water, in PySCF, 4 runs (2 to 11 atoms): 12 to 149 s each on 4 vCPUs (AMD EPYC, Intel Xeon).", "vibrations by B3LYP-D4 in C-PCM water, in PySCF, 4 runs (2 to 11 atoms): 7 to 174 s each on 4 vCPUs (AMD EPYC, Intel Xeon).", "search by a learned potential (OrbMol-v2) plus a model of solvation, 2 runs (2 to 10 atoms): 11 to 153 s each on 4 vCPUs (AMD EPYC).", "def2-TZVPD single points in PySCF, in four functionals in SMD water, and in ωB97M-V also in C-PCM and a vacuum, 5 runs (2 to 19 atoms): 11 to 623 s each on 4 vCPUs (AMD EPYC, Intel Xeon)."]}